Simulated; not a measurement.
{"formula": "Zn7(SO4)2(OH)10", "space_group": "P-1", "property": "spin–orbit splittings at the band edges", "method": {"name": "r²SCAN with spin–orbit coupling", "program": "dft", "known_error": "In our tests on 11 semiconductors with no atom heavier than tellurium, r²SCAN's split-off energies were typically 5% under the measured ones (in Carrier and Wei, arXiv:cond-mat/0403409), while its gaps are usually too narrow, and its spin splittings have had only one test against measurement (Sakano et al., arXiv:1205.3005)."}, "notes": ["The bands, and so the gap, were made self-consistent with spin–orbit coupling, with no atom moved.", "The crystal has an inversion, which with time reversal keeps every level twofold, so no band's spins are split.", "Coordinates of k are in the reciprocal axes of the conventional cell.", "The remaining notes are on the crystal's structure and ground state.", "The gap in r²SCAN is typically 20 to 30% too narrow, by our tests."], "values": {"r²SCAN_gap_without_the_coupling_eV": 3.69, "r²SCAN_gap_with_the_coupling_eV": 3.69, "valence_top_at": "zone-boundary point k = (0.5, 0.5, 0.5)", "conduction_bottom_at": "Γ", "valence_spin_splitting_meV": 0, "valence_spin_splitting_coefficient_α_eV_Å": 0, "conduction_spin_splitting_meV": 0, "conduction_spin_splitting_coefficient_α_eV_Å": 0}, "structure": {"cell": {"a": 5.452, "b": 8.013, "c": 8.941, "alpha": 67.11, "beta": 85.32, "gamma": 84.61}, "sites": [["Zn", "1a", 0, 0, 0], ["Zn", "2i", -0.0009, 0.6584, 0.332], ["Zn", "2i", 0.4605, 0.6512, 0.6066], ["Zn", "2i", 0.4963, 0.8127, 0.1883], ["H", "2i", 0.1089, 0.3222, 0.4009], ["H", "2i", 0.2297, -0.0064, 0.7445], ["H", "2i", 0.2248, 0.6607, 0.0631], ["H", "2i", 0.2163, 0.8929, 0.4005], ["H", "2i", 0.253, 0.4458, 0.8498], ["S", "2i", 0.2848, 0.221, 0.1766], ["O", "2i", 0.0879, 0.1553, 0.3037], ["O", "2i", 0.1855, 0.402, 0.4401], ["O", "2i", 0.196, 0.0893, 0.7857], ["O", "2i", 0.1988, 0.7513, 0.1107], ["O", "2i", 0.2326, 0.4073, 0.0639], ["O", "2i", 0.2898, 0.7751, 0.4065], ["O", "2i", 0.2966, 0.435, 0.7453], ["O", "2i", 0.3189, 0.0979, 0.0827], ["O", "2i", 0.4767, 0.7961, 0.7435]], "relaxed_in": "r²SCAN", "starting_structure": "a calculated one from the Materials Project"}, "ground_state": {"method": "r²SCAN", "program": "dft", "energy_above_hull_meV_per_atom": 0, "magnetic_order": "none"}, "notes_on_the_results": {"notes": ["Without the coupling, neither edge is a threefold level that lies clear of the other bands, so no split-off energy is given."]}, "run_times": {"this_property": ["r²SCAN+SOC single point with band energies (37 atoms, 36 k-points, with a search for the band edges over many further k-points): 33 s on 16 vCPUs (AMD EPYC)."]}}